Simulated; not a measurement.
{"material": "amorphous SiO₂/largely crystalline HfO₂ with an oxide layer of 75% Ho and 25% Ti", "family": "dipole layers between amorphous silica and largely crystalline hafnia", "design": {"dopant": "Ti", "codopant": "Ho", "share": 75}, "added_cations_1e14_per_cm2": {"Ho": 5.44, "Ti": 1.81}, "method": "Learned potentials made this structure. NEP89 quenched the two films, and PET-MAD relaxed them, and then, with every mass set to 25 u, melted the middle of the stack at 5000 K, held it at 3200 K for 4.5 ps, cooled it to 1400 K in 9 ps and then to 100 K, and relaxed it. r²SCAN in our DFT code at 500 eV (PAW, Γ point, dipole correction) then relaxed it for up to 12 steps, towards 0.12 eV/Å. Atoms tagged 0 stayed where the potentials put them, and those tagged 2 moved as one body. The undoped stacks' and crystalline oxides' values were calculated beforehand in our DFT code, with the same PAW files. A threshold shift is the vacuum step of a blank, which is the same stack with a layer of HfO₂, less this stack's. The learned potential is poor for open 4f shells, so it melted Y in place of Ho, and only the DFT relaxation tells the two apart. There Ho is trivalent, with its 4f electrons held in the core, so their levels are left out of the gap.", "check_against_measurements": "This method missed its check: for six elements, differences between mean shifts were 0.32 V off, where 0.25 was allowed and predicting no change gives 0.44. That supports a large change's direction, and not its size. The other quantities are unchecked. No measured shift was compared for Ho. Measured with Ti alone, in other stacks: about +0.25 V for 1 nm of its oxide (Maeng et al., Applied Physics Letters 96, 082905, 2010).", "limits": "There is no silicon channel, gate metal or fixed charge, and the layer was put at the interface by hand. The potentials have no explicit long-range electrostatics. PET-MAD's energies favour large dipoles more than r²SCAN's do, so it probably exaggerates differences between layers. The slab's free faces can set its gap. The melt's height is fixed by an assumed volume for each oxide, which the added thickness mostly repeats.", "note": "This is one small glass. Its step scatters from glass to glass by 0.6 to 1.2 V, depending on the layer, so only the mean of many is a prediction. A state's shares are as our DFT code divides it among the atoms, and another division would give other shares.", "caution": "Some of these results are doubtful; see the notes after them.", "zero_of_the_shifts": "The blank only adds HfO₂ to HfO₂, which should shift nothing, yet its vacuum step lies 0.26 ± 0.05 V from that of the stack with no layer, for an unknown cause. So the zero of these shifts is unsure by about that much, and those from the blank were mostly more negative than the measured ones. This layer's mean shift is negative from the blank and positive from the stack with no layer, so the calculation doesn't show which way it moves a threshold.", "threshold_shift_of_all_cells_V": {"mean": -0.199, "standard_error": 0.074, "cells": 127, "mean_from_the_stack_with_no_layer": 0.061}, "r2SCAN": {"vacuum_step_hafnia_less_silica_eV": -1.162, "slab_gap_eV": 3.937, "highest_filled_state_shares": {"O": 0.96, "Si": 0.0, "Hf": 0.03, "Ho": 0.01, "Ti": 0.0}, "lowest_empty_state_shares": {"O": 0.3, "Si": 0.0, "Hf": 0.21, "Ho": 0.02, "Ti": 0.46}, "threshold_shift_V": -0.234, "largest_force_left_eV_per_angstrom": 0.113, "dopants": {"Ho": {"effective_coordination_number": 4.79, "oxygen_bond_angstrom": 2.254, "share_of_its_oxygens_on_Si": 0.35, "share_of_its_oxygens_on_Hf": 0.65}, "Ti": {"effective_coordination_number": 3.93, "oxygen_bond_angstrom": 1.811, "share_of_its_oxygens_on_Si": 0.12, "share_of_its_oxygens_on_Hf": 0.62}}, "Si_O_Si_bridges": 43, "oxygens_on_one_Si": 10, "O_O_bonds": 0}, "structure_from_the_learned_potentials": {"cell_angstrom": [10.5, 10.5, 29.0], "elements": "O O Si O Si O O O O O Si Si O O O O O O O Si O O Si O O O O O Si O O O O Si O Si O Si O O Si O O O Si O O O Si O Si Si Si Si Si O O O O O O O O O Si Si Si Si O Si O Si O O O Hf O O O O O O O Hf Hf O O O O O Hf Hf O O O O O O Hf Hf O O Hf O Hf O O Hf Hf O Hf Hf O O Hf O Hf O O Hf O O O O O O Hf O Hf O O Hf O O O Hf O Hf Hf O O Hf Hf O Ho O O Ho O O O O O O O O Ti O O Ho Ho O Ho Ti Ho", "tags": "111011001000011111000100110010101011101010011011010000000011000001111111212212121112222111212211112111111221122112221222212122221122111211222112111111111111111111111", "positions_angstrom": [[4.433, 2.1, 12.018], [10.169, 4.674, 9.399], [1.356, 0.696, 9.271], [2.556, 7.418, 8.626], [3.106, 10.084, 14.21], [7.542, 1.656, 13.461], [2.048, 0.667, 7.799], [3.734, 3.728, 5.865], [1.329, 9.624, 9.742], [0.396, 8.59, 7.581], [4.088, 7.032, 8.275], [5.14, 9.681, 6.746], [4.251, 5.845, 7.188], [2.752, 0.182, 12.722], [4.391, 10.35, 10.706], [0.612, 5.81, 11.612], [0.087, 7.339, 9.714], [2.07, 3.857, 12.224], [7.866, 5.01, 7.476], [4.957, 4.532, 6.55], [5.914, 10.472, 7.948], [8.315, 10.414, 9.053], [1.022, 4.642, 8.439], [4.654, 8.32, 7.485], [9.876, 5.827, 17.304], [6.42, 8.809, 10.039], [7.579, 8.41, 7.777], [7.849, 2.363, 8.215], [7.99, 0.686, 12.24], [9.134, 9.117, 5.704], [9.226, 10.309, 12.836], [1.551, 3.405, 7.527], [7.132, 4.217, 9.885], [1.189, 8.236, 8.929], [6.673, 10.188, 12.141], [10.046, 5.987, 10.389], [4.943, 8.098, 11.97], [7.139, 3.821, 8.295], [3.297, 6.08, 11.668], [9.204, 5.132, 5.333], [2.064, 5.117, 11.24], [6.347, 9.361, 5.671], [3.873, 10.435, 6.073], [2.156, 4.874, 9.61], [5.564, 9.414, 11.261], [7.524, 7.031, 5.59], [5.967, 5.729, 11.727], [10.378, 1.443, 9.194], [2.306, 0.413, 6.215], [2.305, 1.424, 10.372], [7.704, 5.474, 5.928], [7.001, 9.549, 8.771], [0.225, 5.644, 5.721], [2.143, 3.384, 5.985], [7.676, 8.526, 6.151], [5.615, 3.677, 7.766], [6.231, 4.824, 5.521], [2.024, 1.841, 5.482], [4.841, 6.673, 9.634], [8.301, 1.596, 10.904], [0.423, 7.21, 5.265], [0.58, 5.734, 7.314], [1.295, 9.807, 5.549], [1.266, 4.502, 5.156], [0.193, 8.676, 5.989], [4.743, 6.654, 11.253], [7.351, 5.046, 11.248], [8.738, 1.433, 9.326], [8.54, 6.156, 10.951], [7.913, 4.71, 14.134], [6.528, 4.145, 14.916], [3.443, 0.967, 11.467], [9.181, 6.931, 22.009], [4.68, 0.127, 14.571], [7.432, 9.684, 23.783], [5.684, 8.395, 23.403], [2.312, 5.878, 18.082], [2.186, 4.411, 21.82], [3.855, 5.776, 20.192], [3.936, 2.001, 23.842], [0.64, 5.758, 20.131], [9.039, 3.822, 14.934], [0.014, 7.962, 15.515], [9.188, 3.152, 23.407], [0.433, 0.567, 22.309], [5.69, 4.403, 21.823], [0.437, 2.001, 23.836], [3.654, 8.568, 19.897], [0.745, 8.464, 20.146], [6.056, 7.586, 19.082], [9.182, 8.396, 23.402], [2.12, 10.049, 19.442], [3.929, 9.685, 23.777], [7.433, 7.244, 23.83], [4.01, 0.452, 20.213], [9.296, 9.739, 17.962], [4.553, 7.851, 16.58], [1.949, 8.593, 18.006], [7.433, 5.812, 22.303], [6.635, 3.313, 16.836], [7.385, 5.317, 20.108], [1.745, 3.495, 17.318], [4.552, 1.631, 18.633], [2.651, 0.984, 18.042], [2.242, 7.175, 19.589], [3.931, 7.246, 23.829], [3.933, 4.441, 23.775], [1.947, 4.235, 19.209], [10.349, 3.93, 16.5], [0.429, 9.687, 23.774], [3.932, 5.814, 22.303], [9.387, 9.12, 19.86], [6.246, 2.774, 18.916], [7.438, 1.999, 23.844], [3.934, 0.567, 22.315], [0.435, 4.442, 23.771], [5.573, 9.343, 19.783], [5.687, 9.654, 21.825], [2.184, 6.934, 22.005], [5.688, 3.15, 23.41], [2.186, 1.682, 22.021], [8.231, 6.29, 14.124], [5.683, 6.928, 22.013], [5.633, 5.064, 17.683], [2.181, 9.657, 21.819], [9.186, 4.406, 21.82], [2.186, 3.153, 23.405], [5.687, 1.678, 22.028], [2.585, 2.027, 16.194], [10.47, 3.539, 19.154], [9.184, 1.682, 22.023], [7.435, 0.564, 22.316], [0.271, 0.478, 20.029], [9.983, 1.915, 16.864], [1.482, 5.388, 15.077], [2.182, 8.398, 23.399], [8.29, 9.488, 15.303], [5.495, 4.58, 19.698], [0.433, 5.816, 22.298], [7.438, 4.44, 23.778], [9.178, 9.657, 21.823], [9.235, 5.28, 19.21], [9.167, 7.945, 16.985], [0.434, 7.246, 23.825], [2.189, 7.391, 16.078], [7.231, 7.596, 16.602], [8.946, 7.363, 19.037], [9.216, 8.209, 13.799], [3.454, 3.192, 14.663], [7.158, 1.484, 16.177], [0.912, 2.761, 14.932], [3.746, 3.301, 19.498], [4.639, 2.334, 16.725], [8.381, 3.811, 17.761], [2.142, 0.349, 15.28], [2.874, 8.52, 14.382], [5.769, 6.926, 17.429], [7.788, 4.203, 12.559], [5.542, 10.371, 18.068], [5.387, 2.252, 13.878], [6.166, 9.786, 16.027], [7.537, 10.404, 20.118], [9.076, 1.136, 15.012], [1.935, 3.988, 14.067], [9.203, 1.691, 18.786]]}, "structure_after_r2SCAN": {"cell_angstrom": [10.5, 10.5, 29.0], "elements": "O O Si O Si O O O O O Si Si O O O O O O O Si O O Si O O O O O Si O O O O Si O Si O Si O O Si O O O Si O O O Si O Si Si Si Si Si O O O O O O O O O Si Si Si Si O Si O Si O O O Hf O O O O O O O Hf Hf O O O O O Hf Hf O O O O O O Hf Hf O O Hf O Hf O O Hf Hf O Hf Hf O O Hf O Hf O O Hf O O O O O O Hf O Hf O O Hf O O O Hf O Hf Hf O O Hf Hf O Ho O O Ho O O O O O O O O Ti O O Ho Ho O Ho Ti Ho", "tags": "111011001000011111000100110010101011101010011011010000000011000001111111212212121112222111212211112111111221122112221222212122221122111211222112111111111111111111111", "positions_angstrom": [[4.425, 2.095, 12.023], [10.167, 4.663, 9.392], [1.353, 0.696, 9.268], [2.556, 7.418, 8.626], [3.058, 10.08, 14.142], [7.452, 1.706, 13.422], [2.048, 0.667, 7.799], [3.734, 3.728, 5.865], [1.326, 9.626, 9.742], [0.396, 8.59, 7.581], [4.088, 7.032, 8.275], [5.14, 9.681, 6.746], [4.251, 5.845, 7.188], [2.719, 0.164, 12.649], [4.396, 10.377, 10.665], [0.602, 5.796, 11.593], [0.093, 7.334, 9.706], [2.069, 3.844, 12.172], [7.866, 5.01, 7.476], [4.957, 4.532, 6.55], [5.914, 10.472, 7.948], [8.312, 10.414, 9.062], [1.022, 4.642, 8.439], [4.654, 8.32, 7.485], [9.744, 5.881, 17.204], [6.41, 8.803, 10.029], [7.579, 8.41, 7.777], [7.849, 2.363, 8.215], [7.942, 0.737, 12.221], [9.134, 9.117, 5.704], [9.189, 10.396, 12.844], [1.551, 3.405, 7.527], [7.114, 4.234, 9.874], [1.189, 8.236, 8.929], [6.666, 10.191, 12.114], [10.04, 5.986, 10.372], [4.908, 8.126, 11.95], [7.139, 3.821, 8.295], [3.28, 6.093, 11.661], [9.204, 5.132, 5.333], [2.058, 5.121, 11.22], [6.347, 9.361, 5.671], [3.873, 10.435, 6.073], [2.16, 4.892, 9.592], [5.549, 9.428, 11.236], [7.524, 7.031, 5.59], [5.962, 5.762, 11.719], [10.373, 1.435, 9.188], [2.306, 0.413, 6.215], [2.309, 1.444, 10.341], [7.704, 5.474, 5.928], [7.001, 9.549, 8.771], [0.225, 5.644, 5.721], [2.143, 3.384, 5.985], [7.676, 8.526, 6.151], [5.615, 3.677, 7.766], [6.231, 4.824, 5.521], [2.024, 1.841, 5.482], [4.836, 6.677, 9.633], [8.276, 1.628, 10.885], [0.423, 7.21, 5.265], [0.58, 5.734, 7.314], [1.295, 9.807, 5.549], [1.266, 4.502, 5.156], [0.193, 8.676, 5.989], [4.725, 6.671, 11.249], [7.341, 5.081, 11.221], [8.734, 1.436, 9.322], [8.529, 6.18, 10.901], [7.857, 4.771, 14.089], [6.472, 4.192, 14.853], [3.44, 0.977, 11.435], [9.05, 6.985, 21.898], [4.627, 0.128, 14.508], [7.3, 9.737, 23.671], [5.553, 8.448, 23.292], [2.181, 5.932, 17.966], [2.054, 4.465, 21.708], [3.697, 5.804, 20.075], [3.804, 2.055, 23.73], [0.512, 5.812, 20.023], [8.989, 3.887, 14.873], [-0.073, 8.007, 15.424], [9.056, 3.206, 23.296], [0.302, 0.621, 22.197], [5.558, 4.456, 21.711], [0.306, 2.055, 23.725], [3.511, 8.621, 19.793], [0.608, 8.533, 20.032], [5.87, 7.59, 19.003], [9.051, 8.449, 23.29], [1.995, 10.1, 19.339], [3.797, 9.739, 23.666], [7.301, 7.297, 23.718], [3.896, 0.498, 20.109], [9.203, 9.801, 17.858], [4.411, 7.895, 16.505], [1.816, 8.643, 17.895], [7.302, 5.866, 22.192], [6.542, 3.349, 16.773], [7.262, 5.37, 20.006], [1.671, 3.521, 17.248], [4.452, 1.67, 18.539], [2.554, 1.022, 17.949], [2.098, 7.234, 19.467], [3.799, 7.299, 23.718], [3.802, 4.494, 23.664], [1.854, 4.297, 19.123], [10.277, 3.977, 16.441], [0.298, 9.74, 23.662], [3.8, 5.868, 22.192], [9.245, 9.174, 19.749], [6.129, 2.828, 18.828], [7.306, 2.053, 23.733], [3.802, 0.621, 22.204], [0.304, 4.496, 23.659], [5.435, 9.369, 19.679], [5.556, 9.707, 21.713], [2.053, 6.987, 21.894], [5.556, 3.203, 23.298], [2.055, 1.735, 21.91], [8.155, 6.362, 14.092], [5.552, 6.981, 21.901], [5.543, 5.098, 17.573], [2.049, 9.711, 21.708], [9.054, 4.46, 21.708], [2.055, 3.207, 23.294], [5.555, 1.732, 21.916], [2.491, 2.049, 16.112], [10.366, 3.586, 19.045], [9.053, 1.736, 21.912], [7.304, 0.618, 22.205], [0.157, 0.55, 19.925], [9.894, 1.954, 16.784], [1.415, 5.423, 15.03], [2.051, 8.451, 23.287], [8.221, 9.525, 15.236], [5.369, 4.633, 19.59], [0.301, 5.87, 22.186], [7.306, 4.493, 23.666], [9.046, 9.71, 21.711], [9.11, 5.326, 19.114], [9.062, 7.996, 16.893], [0.302, 7.3, 23.714], [2.073, 7.432, 15.993], [7.098, 7.729, 16.559], [8.811, 7.418, 18.936], [9.147, 8.29, 13.746], [3.38, 3.215, 14.598], [7.063, 1.505, 16.092], [0.841, 2.788, 14.878], [3.641, 3.341, 19.395], [4.565, 2.354, 16.623], [8.278, 3.847, 17.687], [2.091, 0.363, 15.194], [2.804, 8.522, 14.304], [5.638, 6.97, 17.324], [7.801, 4.248, 12.523], [5.434, 10.402, 17.97], [5.314, 2.251, 13.896], [6.099, 9.83, 15.976], [7.4, 10.438, 20.011], [8.965, 1.162, 14.971], [1.859, 4.016, 14.014], [9.137, 1.738, 18.699]]}, "notes_on_the_results": {"known_limit": "Where our DFT code holds a lanthanide's 4f shell in the core, it uses pslibrary's PAW files with an added f projector. That projector was set by agreement with VASP, so a repeat in VASP isn't wholly independent. "}, "run_times": ["melt and quench of 2 cells with the learned potential PET-MAD, 64 runs (165 atoms): 2,099 to 6,058 s each on 4 vCPUs (AMD EPYC, Intel Xeon).", "r²SCAN relaxation in our DFT code, 128 runs (165 atoms): 140 to 911 s each on 16 vCPUs (AMD EPYC, Intel Xeon).", "HSE06 single point in our DFT code, 4 runs (165 atoms): 481 to 736 s each on 16 vCPUs (AMD EPYC)."]}